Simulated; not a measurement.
{"series": "Ce on Ga in InGaZnO₄", "what_changes": "the dopant's concentration, and with it the shape of its ordered array", "about": "These values are gathered from the members' own records, and the series may have further members that aren't given here. A pair of members is compared in the methods that have both. The methods disagree on it if two put it in opposite orders, each by more than any stated margin, and it's otherwise too close to tell if one is within that margin. Signs are counted likewise. A percentage is null where the mean size is within the margin. Agreement between methods doesn't show that they're right.", "quantities": [{"quantity": "free electrons for each dopant, with holes negative", "methods_and_checks": ["Plane-wave PAW calculations in VASP 6.6.1 (our patched build) of ordered supercells with the undoped lattice, on r²SCAN's structures (with rVV10 in a layered host), with no spin–orbit coupling. Our own script unfolds their bands onto the host's."], "members": [{"member": "4% of the Ga sites (4.9×10²⁰ cm⁻³)", "note": "In LAK it has a moment. In LAK its carriers are neither clearly free nor clearly bound."}, {"member": "6.25% of the Ga sites (7.7×10²⁰ cm⁻³)", "note": "In r²SCAN, TASK and LAK it has a moment. In r²SCAN, TASK and LAK its carriers are neither clearly free nor clearly bound. In TASK and LAK a band edge isn't well defined."}, {"member": "11.1% of the Ga sites (1.4×10²¹ cm⁻³)", "note": "In HSE06, r²SCAN, TASK and LAK it has a moment. In r²SCAN, TASK and LAK its own states pin the Fermi level, so its carriers are a rough estimate, which is very sensitive to its bonds and the k-mesh. In HSE06 a band edge isn't well defined.", "HSE06": 0.0, "r²SCAN": 0.26, "TASK": 0.19, "LAK": 0.2}, {"member": "25% of the Ga sites (3.1×10²¹ cm⁻³)", "note": "In HSE06, r²SCAN, TASK and LAK it has a moment. In TASK and LAK its own states pin the Fermi level, so its carriers are a rough estimate, which is very sensitive to its bonds and the k-mesh. In r²SCAN its carriers are neither clearly free nor clearly bound. In HSE06 and r²SCAN a band edge isn't well defined.", "HSE06": 0.0, "TASK": 0.14, "LAK": 0.13}], "agreement": {"margin": 0.15, "all methods": {"on_each_member's_sign": {"agree": 0, "disagree": 0, "too_close_to_tell": 2}, "on_each_pair's_order": {"agree": 0, "disagree": 0, "too_close_to_tell": 1}}, "TASK against HSE06": {"on_each_member's_sign": {"agree": 0, "disagree": 0, "too_close_to_tell": 2}, "on_each_pair's_order": {"agree": 0, "disagree": 0, "too_close_to_tell": 1}, "mean_difference": 0.165, "mean_absolute_difference_as_percent_of_the_mean_size": null, "mean_absolute_difference_in_changes_between_members_as_percent_of_their_mean_size": null}, "LAK against HSE06": {"on_each_member's_sign": {"agree": 0, "disagree": 0, "too_close_to_tell": 2}, "on_each_pair's_order": {"agree": 0, "disagree": 0, "too_close_to_tell": 1}, "mean_difference": 0.165, "mean_absolute_difference_as_percent_of_the_mean_size": null, "mean_absolute_difference_in_changes_between_members_as_percent_of_their_mean_size": null}}}, {"quantity": "the gap between the cell's own filled and empty bands, at the undoped lattice, in eV", "methods_and_checks": ["Plane-wave PAW calculations in VASP 6.6.1 (our patched build) of ordered supercells with the undoped lattice, on r²SCAN's structures (with rVV10 in a layered host), with no spin–orbit coupling. Our own script unfolds their bands onto the host's. It's over the k-points that were run, and counts the dopant's own bands. It's negative where they overlap, and isn't given where the carriers are clearly free or a band is partly filled. "], "members": [{"member": "4% of the Ga sites (4.9×10²⁰ cm⁻³)", "note": "In LAK it has a moment. In LAK its carriers are neither clearly free nor clearly bound."}, {"member": "6.25% of the Ga sites (7.7×10²⁰ cm⁻³)", "note": "In r²SCAN, TASK and LAK it has a moment. In r²SCAN, TASK and LAK its carriers are neither clearly free nor clearly bound. In TASK and LAK a band edge isn't well defined."}, {"member": "11.1% of the Ga sites (1.4×10²¹ cm⁻³)", "note": "In HSE06, r²SCAN, TASK and LAK it has a moment. In r²SCAN, TASK and LAK its own states pin the Fermi level, so its carriers are a rough estimate, which is very sensitive to its bonds and the k-mesh. In HSE06 a band edge isn't well defined.", "HSE06": 0.203}, {"member": "25% of the Ga sites (3.1×10²¹ cm⁻³)", "note": "In HSE06, r²SCAN, TASK and LAK it has a moment. In TASK and LAK its own states pin the Fermi level, so its carriers are a rough estimate, which is very sensitive to its bonds and the k-mesh. In r²SCAN its carriers are neither clearly free nor clearly bound. In HSE06 and r²SCAN a band edge isn't well defined.", "HSE06": 0.166}]}, {"quantity": "the change in the gap between the host's band edges, at the undoped lattice, in eV", "methods_and_checks": ["Plane-wave PAW calculations in VASP 6.6.1 (our patched build) of ordered supercells with the undoped lattice, on r²SCAN's structures (with rVV10 in a layered host), with no spin–orbit coupling. Our own script unfolds their bands onto the host's. None of these functionals has the carriers' dynamical screening, which narrows a real doped crystal's gap, and only the hybrid has part of their exchange. The gap's narrowing by carriers missed our check: for Si in β-Ga₂O₃ and Zn in GaAs, HSE06 gave only about 12% of that inferred from measurements, and the meta-GGAs about 5%. For 11 isovalent dopants in tetrahedral hosts and In₂O₃, HSE06's change of gap, with the lattice free, always had the measured sign, and a median error of 0.02 eV, or 18% (15 to 34% in the meta-GGAs). It missed our check on the differences between one host's dopants. The array's shape matters. For 147 dopants in two shapes of cell, scaled to one concentration, r²SCAN's change of gap differed by a median of 0.012 eV (28% of it), and for one in ten by over 0.04 eV, or more than its own size. The edges are the host's own, at 0.33 of the way from Γ to Z and at Γ, and each is the mean of any states that the dopant splits, at one k-point of the cell. Its own states, a split-off one or another valley may lie further into the gap."], "members": [{"member": "4% of the Ga sites (4.9×10²⁰ cm⁻³)", "note": "In LAK it has a moment. In LAK its carriers are neither clearly free nor clearly bound.", "LAK": 0.045}, {"member": "6.25% of the Ga sites (7.7×10²⁰ cm⁻³)", "note": "In r²SCAN, TASK and LAK it has a moment. In r²SCAN, TASK and LAK its carriers are neither clearly free nor clearly bound. In TASK and LAK a band edge isn't well defined.", "r²SCAN": 0.066}, {"member": "11.1% of the Ga sites (1.4×10²¹ cm⁻³)", "note": "In HSE06, r²SCAN, TASK and LAK it has a moment. In r²SCAN, TASK and LAK its own states pin the Fermi level, so its carriers are a rough estimate, which is very sensitive to its bonds and the k-mesh. In HSE06 a band edge isn't well defined.", "r²SCAN": 0.109, "TASK": 0.072, "LAK": 0.113}, {"member": "25% of the Ga sites (3.1×10²¹ cm⁻³)", "note": "In HSE06, r²SCAN, TASK and LAK it has a moment. In TASK and LAK its own states pin the Fermi level, so its carriers are a rough estimate, which is very sensitive to its bonds and the k-mesh. In r²SCAN its carriers are neither clearly free nor clearly bound. In HSE06 and r²SCAN a band edge isn't well defined.", "TASK": 0.029, "LAK": 0.124}], "agreement": {"margin": 0.01, "all methods": {"on_each_member's_sign": {"agree": 2, "disagree": 0}, "on_each_pair's_order": {"agree": 0, "disagree": 1}}, "TASK against LAK": {"on_each_member's_sign": {"agree": 2, "disagree": 0}, "on_each_pair's_order": {"agree": 0, "disagree": 1}, "mean_difference": -0.068, "mean_absolute_difference_as_percent_of_the_mean_size": 57.4, "mean_absolute_difference_in_changes_between_members_as_percent_of_their_mean_size": 490.9}}}, {"quantity": "the change in the gap once the lattice is free, in eV", "methods_and_checks": ["Plane-wave PAW calculations in VASP 6.6.1 (our patched build) of ordered supercells with the undoped lattice, on r²SCAN's structures (with rVV10 in a layered host), with no spin–orbit coupling. Our own script unfolds their bands onto the host's. None of these functionals has the carriers' dynamical screening, which narrows a real doped crystal's gap, and only the hybrid has part of their exchange. The gap's narrowing by carriers missed our check: for Si in β-Ga₂O₃ and Zn in GaAs, HSE06 gave only about 12% of that inferred from measurements, and the meta-GGAs about 5%. For 11 isovalent dopants in tetrahedral hosts and In₂O₃, HSE06's change of gap, with the lattice free, always had the measured sign, and a median error of 0.02 eV, or 18% (15 to 34% in the meta-GGAs). It missed our check on the differences between one host's dopants. The array's shape matters. For 147 dopants in two shapes of cell, scaled to one concentration, r²SCAN's change of gap differed by a median of 0.012 eV (28% of it), and for one in ten by over 0.04 eV, or more than its own size. The edges are the host's own, at 0.33 of the way from Γ to Z and at Γ, and each is the mean of any states that the dopant splits, at one k-point of the cell. Its own states, a split-off one or another valley may lie further into the gap. To that is added the undoped host's change of gap, in r²SCAN, under the strain that would free the doped cell."], "members": [{"member": "4% of the Ga sites (4.9×10²⁰ cm⁻³)", "note": "In LAK it has a moment. In LAK its carriers are neither clearly free nor clearly bound.", "LAK": 0.01}, {"member": "6.25% of the Ga sites (7.7×10²⁰ cm⁻³)", "note": "In r²SCAN, TASK and LAK it has a moment. In r²SCAN, TASK and LAK its carriers are neither clearly free nor clearly bound. In TASK and LAK a band edge isn't well defined.", "r²SCAN": 0.012}, {"member": "11.1% of the Ga sites (1.4×10²¹ cm⁻³)", "note": "In HSE06, r²SCAN, TASK and LAK it has a moment. In r²SCAN, TASK and LAK its own states pin the Fermi level, so its carriers are a rough estimate, which is very sensitive to its bonds and the k-mesh. In HSE06 a band edge isn't well defined.", "r²SCAN": 0.014, "TASK": -0.022, "LAK": 0.019}, {"member": "25% of the Ga sites (3.1×10²¹ cm⁻³)", "note": "In HSE06, r²SCAN, TASK and LAK it has a moment. In TASK and LAK its own states pin the Fermi level, so its carriers are a rough estimate, which is very sensitive to its bonds and the k-mesh. In r²SCAN its carriers are neither clearly free nor clearly bound. In HSE06 and r²SCAN a band edge isn't well defined.", "TASK": -0.178, "LAK": -0.083}], "agreement": {"margin": 0.01, "all methods": {"on_each_member's_sign": {"agree": 1, "disagree": 1}, "on_each_pair's_order": {"agree": 1, "disagree": 0}}, "TASK against LAK": {"on_each_member's_sign": {"agree": 1, "disagree": 1}, "on_each_pair's_order": {"agree": 1, "disagree": 0}, "mean_difference": -0.068, "mean_absolute_difference_as_percent_of_the_mean_size": 133.3, "mean_absolute_difference_in_changes_between_members_as_percent_of_their_mean_size": 52.9}}}, {"quantity": "the lattice's mean linear strain over the dopants' density, in Å³", "methods_and_checks": [{"for": ["4% of the Ga sites (4.9×10²⁰ cm⁻³)"], "about": "r²SCAN in VASP 6.6.1 (our patched build): the stress of an ordered supercell, relaxed at the undoped lattice, over the host's stiffness. Against measured lattices, for 17 dopants in Si, Ge, diamond, GaAs, GaSb and two oxides, the median error in the strain over the dopants' density was 0.25 Å³, or 9%, with every sign right, which passed our check. In those oxides, Nb's in SrTiO₃ was 1% too large, and Sn's in In₂O₃ 37% too small. It has no layered host."}, {"for": ["6.25% of the Ga sites (7.7×10²⁰ cm⁻³)", "11.1% of the Ga sites (1.4×10²¹ cm⁻³)", "25% of the Ga sites (3.1×10²¹ cm⁻³)"], "about": "r²SCAN in VASP 6.6.1 (our patched build): the stress of an ordered supercell, relaxed at the undoped lattice, over the host's stiffness. Against measured lattices, for 17 dopants in Si, Ge, diamond, GaAs, GaSb and two oxides, the median error in the strain over the dopants' density was 0.25 Å³, or 9%, with every sign right, which passed our check. In those oxides, Nb's in SrTiO₃ was 1% too large, and Sn's in In₂O₃ 37% too small. It has no layered host. "}], "members": [{"member": "4% of the Ga sites (4.9×10²⁰ cm⁻³)", "note": "In LAK it has a moment. In LAK its carriers are neither clearly free nor clearly bound.", "r²SCAN": 6.19}, {"member": "6.25% of the Ga sites (7.7×10²⁰ cm⁻³)", "note": "In r²SCAN, TASK and LAK it has a moment. In r²SCAN, TASK and LAK its carriers are neither clearly free nor clearly bound. In TASK and LAK a band edge isn't well defined.", "r²SCAN": 6.15}, {"member": "11.1% of the Ga sites (1.4×10²¹ cm⁻³)", "note": "In HSE06, r²SCAN, TASK and LAK it has a moment. In r²SCAN, TASK and LAK its own states pin the Fermi level, so its carriers are a rough estimate, which is very sensitive to its bonds and the k-mesh. In HSE06 a band edge isn't well defined.", "r²SCAN": 6.14}, {"member": "25% of the Ga sites (3.1×10²¹ cm⁻³)", "note": "In HSE06, r²SCAN, TASK and LAK it has a moment. In TASK and LAK its own states pin the Fermi level, so its carriers are a rough estimate, which is very sensitive to its bonds and the k-mesh. In r²SCAN its carriers are neither clearly free nor clearly bound. In HSE06 and r²SCAN a band edge isn't well defined.", "r²SCAN": 6.23}]}, {"quantity": "the Fermi level's depth into the conduction band, in eV", "methods_and_checks": ["Plane-wave PAW calculations in VASP 6.6.1 (our patched build) of ordered supercells with the undoped lattice, on r²SCAN's structures (with rVV10 in a layered host), with no spin–orbit coupling. Our own script unfolds their bands onto the host's. The rise of the absorption edge, or of the Fermi level over the valence edge, missed our check: for 10 donors in oxides and GaN, HSE06's was always above the measured one, by a median of 0.24 eV, or 82%, and the meta-GGAs' by 0.23 to 0.29 eV. It had the right order in 39 of the 41 pairs of one lab's samples that differ by over 0.05 eV. Between two shapes of cell, for 120 donors and acceptors in r²SCAN, the dopant's effect on the Fermi level differed by a median of 0.006 eV (2% of its depth), and for one in ten by over 0.04 eV (9%). Its effect on the mass differed by under 4% of the mass for nine in ten."], "members": [{"member": "11.1% of the Ga sites (1.4×10²¹ cm⁻³)", "note": "In HSE06, r²SCAN, TASK and LAK it has a moment. In r²SCAN, TASK and LAK its own states pin the Fermi level, so its carriers are a rough estimate, which is very sensitive to its bonds and the k-mesh. In HSE06 a band edge isn't well defined.", "r²SCAN": 0.659, "TASK": 0.487, "LAK": 0.545}, {"member": "25% of the Ga sites (3.1×10²¹ cm⁻³)", "note": "In HSE06, r²SCAN, TASK and LAK it has a moment. In TASK and LAK its own states pin the Fermi level, so its carriers are a rough estimate, which is very sensitive to its bonds and the k-mesh. In r²SCAN its carriers are neither clearly free nor clearly bound. In HSE06 and r²SCAN a band edge isn't well defined.", "TASK": 0.637, "LAK": 0.669}], "agreement": {"margin": 0.03, "all methods": {"on_each_member's_sign": {"agree": 2, "disagree": 0}, "on_each_pair's_order": {"agree": 1, "disagree": 0}}, "LAK against TASK": {"on_each_member's_sign": {"agree": 2, "disagree": 0}, "on_each_pair's_order": {"agree": 1, "disagree": 0}, "mean_difference": 0.045, "mean_absolute_difference_as_percent_of_the_mean_size": 8.0, "mean_absolute_difference_in_changes_between_members_as_percent_of_their_mean_size": 17.3}}}, {"quantity": "the rise of the vertical absorption edge with electrons, at the undoped lattice, in eV", "methods_and_checks": ["Plane-wave PAW calculations in VASP 6.6.1 (our patched build) of ordered supercells with the undoped lattice, on r²SCAN's structures (with rVV10 in a layered host), with no spin–orbit coupling. Our own script unfolds their bands onto the host's. None of these functionals has the carriers' dynamical screening, which narrows a real doped crystal's gap, and only the hybrid has part of their exchange. The rise of the absorption edge, or of the Fermi level over the valence edge, missed our check: for 10 donors in oxides and GaN, HSE06's was always above the measured one, by a median of 0.24 eV, or 82%, and the meta-GGAs' by 0.23 to 0.29 eV. It had the right order in 39 of the 41 pairs of one lab's samples that differ by over 0.05 eV."], "members": [{"member": "11.1% of the Ga sites (1.4×10²¹ cm⁻³)", "note": "In HSE06, r²SCAN, TASK and LAK it has a moment. In r²SCAN, TASK and LAK its own states pin the Fermi level, so its carriers are a rough estimate, which is very sensitive to its bonds and the k-mesh. In HSE06 a band edge isn't well defined.", "r²SCAN": 0.768, "TASK": 0.56, "LAK": 0.658}, {"member": "25% of the Ga sites (3.1×10²¹ cm⁻³)", "note": "In HSE06, r²SCAN, TASK and LAK it has a moment. In TASK and LAK its own states pin the Fermi level, so its carriers are a rough estimate, which is very sensitive to its bonds and the k-mesh. In r²SCAN its carriers are neither clearly free nor clearly bound. In HSE06 and r²SCAN a band edge isn't well defined.", "TASK": 0.666, "LAK": 0.792}], "agreement": {"margin": 0.03, "all methods": {"on_each_member's_sign": {"agree": 2, "disagree": 0}, "on_each_pair's_order": {"agree": 1, "disagree": 0}}, "LAK against TASK": {"on_each_member's_sign": {"agree": 2, "disagree": 0}, "on_each_pair's_order": {"agree": 1, "disagree": 0}, "mean_difference": 0.112, "mean_absolute_difference_as_percent_of_the_mean_size": 18.3, "mean_absolute_difference_in_changes_between_members_as_percent_of_their_mean_size": 26.4}}}]}